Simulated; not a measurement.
{"formula": "Hg4SeS3", "space_group": "Pmn2_1", "property": "surface energy and work function", "of": {"face": "(1 1 0)", "termination": "HgS, with HgS at 0.48 Å and HgS at 1.43 Å beneath it as cut"}, "method": {"name": "r²SCAN+rVV10 on a slab", "program": "dft"}, "notes": ["The cut breaks 7.8 Hg–S (2.55 Å) bonds per nm², for the two new faces together.", "The slab is bare and stoichiometric. A learned potential (PET-OMat) chose its cut and starting positions, from which r²SCAN+rVV10 relaxed it.", "The values leave out spin–orbit coupling."], "caution": "Some of these results are doubtful; see the notes after them.", "structure": {"cell": {"a": 8.417, "b": 7.297, "c": 6.884}, "sites": [["Hg", "2a", 0, 0.1611, 0], ["Hg", "2a", 0, 0.8212, 0.4847], ["Hg", "4b", 0.2442, 0.6625, 0.9818], ["Se", "2a", 0, 0.1648, 0.6124], ["S", "2a", 0, 0.8288, 0.1124], ["S", "4b", 0.2486, 0.3342, 0.1105]], "relaxed_in": "r²SCAN+rVV10", "starting_structure": "a calculated one from the Alexandria database", "slab": {"atoms": 32, "thickness_A": 11.0, "surface_cell": {"a": 6.88, "b": 11.14, "gamma": 90.0}}}, "values": {"surface_energy_J_per_m2": null, "work_function_eV": null}, "ground_state": {"method": "r²SCAN+rVV10", "program": "dft", "energy_above_hull_meV_per_atom": 42, "magnetic_order": "none"}, "notes_on_the_results": {"notes": ["More than 3.5 Å below the face, neighbouring atoms move 0.5 Å against each other as the slab relaxes, so it may no longer be a piece of this crystal. So its figures are unreliable, and none is given as a value.", "The remaining notes are on the crystal's structure and ground state.", "The ground state's bands, in r²SCAN+rVV10, touch or overlap only slightly, and that functional can close a real gap."], "on_the_method": {"known_error": "None applies, since it gives no value."}}, "run_times": {"this_property": ["The learned potential PET-OMat, first guess at the structure, which DFT may not use (16 atoms): 10 s on 4 vCPUs (AMD EPYC).", "The learned potential PET-OMat, screening and relaxations of candidate slabs, 3 runs (at most 112 atoms): from 37 s (1 face) to 6.0 min (13 faces) on 16 vCPUs, summing to 7.3 min.", "r²SCAN+rVV10 relaxation in a fixed cell, 2 runs (32 atoms, 24 k-points, cell with vacuum): 5.8 min (15 steps) and 7.2 min (7 steps) on 16 vCPUs (AMD EPYC).", "r²SCAN+rVV10 single point, 4 runs: from 5.2 min to 21 min (both of those: 32 atoms, 40 k-points, cell with vacuum) on 4 vCPUs, summing to 43 min.", "r²SCAN+rVV10 single point (16 atoms, 504 k-points): 55 s on 16 vCPUs (AMD EPYC).", "r²SCAN+rVV10 relaxation in a fixed cell, 3 runs (32 atoms, 30 k-points, cell with vacuum): from 69 s (6 steps) to 2.3 min (7 steps) on 16 vCPUs (AMD EPYC), summing to 4.6 min.", "r²SCAN+rVV10 single point, 3 runs (32 atoms, cell with vacuum): from 63 s (56 k-points) to 1.8 min (64 k-points) on 16 vCPUs (AMD EPYC), summing to 4.1 min.", "r²SCAN+rVV10 single point with band energies, 3 runs (32 atoms, cell with vacuum): from 74 s (56 k-points, bands at 16 k-points) to 2.4 min (64 k-points, bands at 20 k-points) on 16 vCPUs (AMD EPYC), summing to 5.0 min.", "Together these used 12 vCPU-hours.", "These runs were for 5 cuts of its faces together."]}}